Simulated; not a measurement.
{"formula": "MgSn2O3", "space_group": "Pnma", "property": "point defect", "of": {"defect": "interstitial H"}, "method": {"name": "HSE06 supercell at one k-point, with the atoms held where r²SCAN left them after a search in PBEsol, and corrected for its size", "program": "VASP 6.6.1, with our DFT code for the band gap and the permittivities, and pydefect 0.10.1 for the correction", "known_error": "Hydrogen's levels were 0.09 eV from measured ones on average in eight semiconductors."}, "notes": ["Charges from +1 to −1 were calculated, in a supercell of 96 atoms whose images lie 9.6 Å apart. There, at one mean-value k-point, away from Γ, VASP relaxed twelve defect structures with PBEsol, and then, with r²SCAN, the best at each charge that the defect held. A relaxation stops, often at its first step in the second functional, once it is predicted to gain under 4 meV more in the first or 8 meV in the second, and that gain is counted. One that runs out of steps may have up to 50 meV left. The size correction (after Kumagai and Oba) uses a static permittivity of 12 to 20 by axis.", "VASP then ran HSE06 on four of the defect's structures and on the perfect cell, with the atoms held. Those are the states that were stable in r²SCAN or might become so, and the hybrid hasn't tested any other charge. The valence-band top is the perfect cell's highest level, moved by r²SCAN's step from its k-point to the true top, and the gap of 1.6 eV is HSE06's by our DFT code. These values leave out spin–orbit coupling, which hardly changes the ground state's gap.", "Only its likeliest places were calculated, so a lower one may have been missed. Only the nearest neighbours are listed, so longer bonds may be left out.", "The remaining notes are on the crystal's structure and ground state.", "The gap in r²SCAN is typically 20 to 30% too narrow, by our tests."], "values": {"host_band_gap_eV": 1.62, "stable_charges": [1, -1], "transition_levels": [{"charges": "+1/-1", "above_valence_band_eV": 1.12, "below_conduction_band_eV": 0.51}]}, "structure": {"cell": {"a": 6.298, "b": 3.62, "c": 16.485}, "sites": [["Mg", "4c", 0.2205, 0.25, 0.1681], ["Sn", "4c", 0.2677, 0.25, 0.5037], ["Sn", "4c", 0.3571, 0.25, 0.8326], ["O", "4c", 0.0409, 0.25, 0.2675], ["O", "4c", 0.088, 0.25, 0.0513], ["O", "4c", 0.1771, 0.25, 0.6346]], "relaxed_in": "r²SCAN", "starting_structure": "a calculated one from the Open Quantum Materials Database"}, "ground_state": {"method": "r²SCAN", "program": "our DFT code", "energy_above_hull_meV_per_atom": 101, "magnetic_order": "none"}, "notes_on_the_results": {"notes": ["As the Fermi level rises through the gap, the defect's charge goes from +1 to −1. (+1/−1) lies 1.12 eV above the valence-band top and 0.51 eV below the conduction-band bottom. It takes more than one electron at once (negative U), and there the charge 0 lies 0.34 eV higher.", "Counting from the valence-band top, the study from r²SCAN's energies, in the same gap, has (+1/−1) at 1.01 eV.", "At a charge of +1, it has 1 O at 0.98 Å. At a charge of −1, it has 1 Sn at 1.81 Å and 2 Mg at 2.13 Å."]}, "run_times": {"this_property": ["Our DFT code, r²SCAN single point (24 atoms, 30 k-points): 14 s on 4 vCPUs (AMD EPYC).", "Our DFT code, HSE06 single point with band energies (24 atoms, 64 k-points, bands at 1 k-point): 2.7 min on 32 vCPUs (AMD EPYC).", "Our DFT code, r²SCAN single point with band energies (24 atoms, 64 k-points, bands at 4 k-points): 30 s on 4 vCPUs (AMD EPYC).", "Our DFT code, r²SCAN DFPT Γ-point phonons, permittivity and Born charges with their ground state (24 atoms, 48 k-points, 231-point k-mesh for the density and further k-points of its own for the field's response): 4.8 min on 16 vCPUs (AMD EPYC).", "pydefect, finite-size charge corrections, 20 runs: 2 to 8 s each on 4 vCPUs, summing to 66 s.", "Its runs, timed or not, include those on the perfect crystal, and the semilocal search for the defect's structures."]}}